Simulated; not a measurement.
{"formula": "Ca2Ir4Ge3Si", "space_group": "P-4m2", "property": "optical response and colour of a metal", "method": {"name": "r²SCAN", "program": "dft", "known_error": "In our tests on 21 metals, its reflectance near 633 nm missed the measured one by 4 percentage points in the median, but by 19 to 28 in copper, TiN and AuAl₂, and in an earlier test by 38 in VN."}, "notes": ["The spectrum is that of independent particles, without local fields or spin–orbit coupling. The free electrons' damping isn't calculated, but taken as 0.1 eV. The transitions between bands are smeared by 0.1 eV, and their lifetimes, which would smooth peaks and dips, are left out.", "A reflectance is a flat surface's at normal incidence, and the colour is that of its mirror reflection in daylight. They and ε are means over polarisations. The film is free-standing and has that mean ε, and the sunlight is AM1.5G. The sphere is far smaller than the wavelength, and a value for a range is a mean over photon energy.", "The lowest plasmon is taken as the first energy at which ε₁ rises through zero with an ε₂ under 2, or under 5 if that zero is sharp. The strongest peak of energy loss can lie far higher. Over 8 eV ε₁ often grazes zero, so the plasmon can be many eV wide, and another zero could have counted. Its energy hasn't been tested against measurement."], "values": {"unscreened_plasma_energy_of_free_electrons_eV": 4.12, "least_unscreened_plasma_energy_over_polarisations_eV": 2.22, "polarisation_of_plasmon_and_onset": "across c", "lowest_plasmon_eV": 18.6, "interband_onset_eV": null, "reflectance_percent": {"450 nm": 49, "550 nm": 52, "633 nm": 56, "650 nm": 57}, "permittivity_at_633_nm": {"ε1": -4.0, "ε2": 15}, "interband_ε2": {"0.5 eV": 57, "0.75 eV": 45, "1 eV": 37, "1.25 eV": 29, "1.5 eV": 25, "2 eV": 15, "3 eV": 10, "5 eV": 5.9}, "plasmonic_quality_−ε1/ε2_at_633_nm": 0.26, "colour_CIELAB": {"L*": 78, "a*": 2, "b*": 3, "C*": 4}, "sunlight_absorbed_by_an_opaque_piece_percent": 41, "daylight_through_a_10_nm_film_percent": 31, "width_of_hyperbolic_range_eV": 0.0, "absorption_of_a_small_sphere_in_water_um2_per_um3": {"400 to 700 nm": 20, "700 to 1350 nm": 5.6}, "mean_interband_ε2_from_800_to_2500_nm": 37}, "structure": {"cell": {"a": 4.166, "c": 10.187}, "sites": [["Ca", "2g", 0, 0.5, 0.2499], ["Ir", "1a", 0, 0, 0], ["Ir", "1b", 0.5, 0.5, 0], ["Ir", "2g", 0, 0.5, 0.6254], ["Ge", "1c", 0.5, 0.5, 0.5], ["Ge", "2g", 0, 0.5, 0.8695], ["Si", "1d", 0, 0, 0.5]], "relaxed_in": "r²SCAN", "starting_structure": "a calculated one from the Alexandria database"}, "ground_state": {"method": "r²SCAN", "program": "dft", "energy_above_hull_meV_per_atom": 61, "magnetic_order": "none"}, "notes_on_the_results": {"notes": ["The free electrons' plasma energy is 4.12 eV (4.8 across c and 2.2 along c). The plasmon is given for light polarised across c, where the crystal conducts best. That polarisation's ε₁ first rises through zero at 2.09 eV, but with an ε₂ of 15 that is too damped to count as a plasmon. The lowest zero that is sharp, or has little loss, is the plasmon at 18.60 eV.", "For light polarised across c, the ε₂ of the transitions between bands is already over 1 at 0.3 eV, the lowest energy that is looked at, so no onset is given. A clear window, in which it stays under 1 just above the plasmon, is looked for only where the plasmon lies under 5 eV.", "At 633 nm, by axis, ε is −0.46 + 16i across c and −11 + 14i along c. Depending on the polarisation, it reflects 51% across c and 68% along c, a contrast of 17 points.", "The absorption of a small sphere of it in water has no strong, clear peak between 0.5 and 5 eV, but rises to 55 μm² per μm³ by 5 eV. The sphere's plasmon needs ε₁ near −3.5 and a small ε₂.", "From 0.3 eV, the lowest energy that is looked at, to 1.25 eV, ε₁ is negative for one polarisation and positive for another, and that is the widest of several such stretches. But to count as hyperbolic it has to be larger in size than ε₂ in both, and no such range is 0.05 eV wide. Within that stretch it comes nearest at 0.72 eV, where ε is −30 + 46i across c and 21 + 57i along c."]}, "run_times": {"this_property": ["r²SCAN single point with independent-particle optics (10 atoms, 384 k-points, 192-point k-mesh for the optics, 154 bands, k·p interpolation between the k-points): 1.7 min on 4 vCPUs (AMD EPYC)."]}}